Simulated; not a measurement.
{"formula": "V2WO8", "space_group": "Cm", "property": "vacancy", "of": {"defect": "O vacancy", "site": ["O", "2a", 0.0007, 0, 0.6158], "charge": 0}, "method": {"name": "r²SCAN supercell, relaxed in a fixed cell", "program": "dft", "known_error": "In 25 pure metals the vacancy's energy was 0.3 eV from the measured one on average and up to 1.1 eV off, and O's in twelve oxides 0.8 eV and up to 1.9; no alloy or metallic compound was checked, and of magnetic compounds only two oxides, whose O vacancies were 0.3 and 0.9 eV too high."}, "notes": ["It is in a supercell of 99 atoms that repeats every 11.0 Å.", "In the compound the chemical potential of O is at most its element's, and wherever it is lower, the vacancy costs less by as much.", "This functional tends to spread electrons that may really be localised, with a distortion and a deep level, and no starting structure was made to localise a single one.", "Only the neutral defect was calculated, though in a crystal with a gap a charged one may cost less.", "An element's sites are numbered in the order in which the structure lists them.", "The values leave out spin–orbit coupling.", "The remaining notes are on the crystal's structure and ground state.", "The gap in r²SCAN is typically 20 to 30% too narrow, by our tests."], "values": {"formation_energy_with_its_atom_put_in_its_element_eV": 1.53, "the_same_with_no_atom_moved_eV": 3.63, "element_as": "O₂ molecules", "change_of_net_moment_muB": null}, "structure": {"cell": {"a": 18.967, "b": 3.665, "c": 4.107, "beta": 90.12}, "sites": [["V", "2a", 0, 0, 0], ["V", "2a", 0.3792, 0, 0.2066], ["W", "2a", 0.1899, 0, 0.0252], ["O", "2a", 0.0007, 0, 0.6158], ["O", "2a", 0.0908, 0, 0.0978], ["O", "2a", 0.1898, 0, 0.6052], ["O", "2a", 0.2884, 0, 0.1023], ["O", "2a", 0.3777, 0, 0.5907], ["O", "2a", 0.4806, 0, 0.0955], ["O", "2a", 0.6894, 0, 0.1147], ["O", "2a", 0.8981, 0, 0.112]], "relaxed_in": "r²SCAN", "starting_structure": "a calculated one from the Alexandria database"}, "ground_state": {"method": "r²SCAN", "program": "dft", "energy_above_hull_meV_per_atom": 25, "magnetic_order": "none"}, "notes_on_the_results": {"notes": ["Of the sites that DFT relaxed, the cheapest is O1.", "Relaxing moves the nearest atom, V, by 0.87 Å outwards. The distances that shorten by 0.4 Å or more, to under 3.6 Å, are 1 O–V from 2.53 to 1.65 Å, 1 O–V from 2.53 to 2.04 Å, 1 V–V from 4.11 to 3.57 Å and 2 O–V from 3.83 to 3.39 Å.", "It has a moment of 1.05 μB. This cell's electrons don't divide between the spins in whole numbers, as a lone defect's would, so its moment is unsure. The largest moment of a single atom, 0.6 μB, is on 1 V at 5.7 Å from the empty site. No start put an electron on a chosen atom, so other placements may be lower. The crystal's gap in r²SCAN is 1.62 eV, and the vacancy leaves 1.0 electrons in it, about 1.3 eV above the valence band, and 1.0 electrons in the conduction band or near it. Electrons or holes crowd the band of so small a cell, and an estimate of that, 0.07 eV, has been taken off the energy. Even so, the vacancy's energy can lie 0.5 eV from a lone one's.", "A learned potential (PET-OMat) gave DFT its first guesses, and found no other low minimum by pushing the atoms around this vacancy. From the undistorted crystal, DFT reached the same energy. Also relaxed: O5, 0.06 eV higher (its largest move is V's 0.86 Å, its shortest new contact is O–V at 1.65 Å and its highest filled level lies about 1.7 eV above the valence band); O3, 0.98 eV higher (its largest move is W's 0.70 Å, its shortest new contact is O–W at 1.77 Å and its highest filled level lies about 1.7 eV above the valence band). O2 and O4 don't count, since on relaxing a neighbour moves into the vacancy. Further sites were relaxed only with that potential, which puts O8, O6 and O7 higher, though it can misrank them."]}, "run_times": {"this_property": ["The learned potential PET-OMat, relaxations of a supercell with a vacancy (98 atoms, 8 defect positions): 4.8 min on 16 vCPUs (Intel Xeon).", "r²SCAN relaxation in a fixed cell, 19 runs (6 k-points): from 31 s (99 atoms, 8 steps) to 3.7 min (98 atoms, spin-polarised, 9 steps) on 16 vCPUs, summing to 34 min.", "r²SCAN single point, 27 runs (98 atoms): from 27 s (6 k-points) to 98 s (16 k-points, spin-polarised) on 16 vCPUs, summing to 25 min.", "r²SCAN single point, 2 runs (11 atoms): 10 s (54 k-points) and 14 s (144 k-points) on 4 vCPUs (AMD EPYC).", "Together these used 17 vCPU-hours.", "Its runs, timed or not, include those on the perfect crystal, but not any shared ones behind its element's energy."]}}